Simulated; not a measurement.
{"formula": "HfRuIr6", "space_group": "P4/mmm", "property": "relaxed structure and formation energy", "method": {"name": "r²SCAN", "program": "dft", "known_error": "On alloys and other crystals with few anions or none in our tests, it missed measured formation enthalpies by 0.05 eV per atom and volumes by 1.5% on average. Its competing phases and elements may have used any of our builds. Put on one zero, their energies agreed within 0.13 meV per atom in nine of ten, but about one magnetic run in fifty ended in another state."}, "notes": ["A learned potential took the relaxation's first steps, and DFT finished it. No distortion of lower symmetry was looked for, except any that an order of spins or orbitals brings, so the crystal may be unstable against one.", "The values with spin–orbit coupling rest on a further run, with no atom moved. All the others leave it out.", "The hull is built from a list of measured and predicted phases of these elements, in the same method. Most of those were relaxed by a learned potential and then loosely by DFT, which in a few left the potential's cell as it was.", "In our tests the cohesive energies of 22 transition metals missed by 0.4 eV per atom on average, and a compound carries its elements' errors in proportion.", "The states at the Fermi level are averaged over about 0.1 eV.", "A label such as Ir1 counts that element's sites, in the structure's order.", "The formation energy is relative to hcp Hf, hcp Ru and fcc Ir.", "Our list of phases has no other structure of this formula, so none was compared."], "structure": {"cell": {"a": 5.514, "c": 3.876}, "sites": [["Hf", "1a", 0, 0, 0], ["Ru", "1c", 0.5, 0.5, 0], ["Ir", "2f", 0, 0.5, 0], ["Ir", "4k", 0.2598, 0.2598, 0.5]], "relaxed_in": "r²SCAN", "before_relaxation": {"source": "a calculated one from the Alexandria database", "space_group": "P4/mmm", "cell": {"a": 5.549, "c": 3.906}, "sites": [["Hf", "1a", 0, 0, 0], ["Ru", "1c", 0.5, 0.5, 0], ["Ir", "2f", 0, 0.5, 0], ["Ir", "4k", 0.259, 0.259, 0.5]]}}, "values": {"formation_energy_eV_per_atom": -0.384, "energy_above_hull_meV_per_atom": 61, "cohesive_energy_eV_per_atom": 7.31, "band_gap_eV": 0.0, "states_at_fermi_level_per_eV_per_atom": 0.76, "unenhanced_sommerfeld_coefficient_mJ_per_K2_per_mol_of_atoms": 1.8, "density_g_per_cm3": 20.18, "volume_Å3_per_atom": 14.73, "magnetic_order": "none", "formation_energy_with_spin_orbit_eV_per_atom": -0.388, "band_gap_with_spin_orbit_eV": 0.0, "states_at_fermi_level_with_spin_orbit_per_eV_per_atom": 0.75, "dimensions_of_bonding": 3, "is_polar": false, "nearest_neighbours_Å": {"Ir–Ir": 2.65, "Ru–Ir": 2.7, "Hf–Ir": 2.76}, "neighbours": {"Hf": "12 Ir (4 at 2.76 and 8 at 2.80 Å) [cuboctahedron]", "Ru": "12 Ir (8 at 2.70 and 4 at 2.76 Å) [cuboctahedron]", "Ir1": "8 Ir at 2.75 Å, 2 Hf at 2.76 Å and 2 Ru at 2.76 Å [cuboctahedron]", "Ir2": "8 Ir (2 at 2.65, 4 at 2.75 and 2 at 2.87 Å), 2 Ru at 2.70 Å and 2 Hf at 2.80 Å [cuboctahedron]"}, "shortest_distances_of_other_pairs_Å": {"Hf–Hf": 3.88, "Ru–Ru": 3.88, "Hf–Ru": 3.9}, "lowest_mixture_of_other_formulas": [{"formula": "HfIr3", "space_group": "Pm-3m", "share_of_atoms": 0.5, "formation_energy_eV_per_atom": -0.848, "structure_is_from": "the Materials Project"}, {"formula": "RuIr5", "space_group": "Cmmm", "share_of_atoms": 0.375, "formation_energy_eV_per_atom": -0.038, "structure_is_from": "Alexandria"}, {"formula": "RuIr", "space_group": "Pmma", "share_of_atoms": 0.125, "formation_energy_eV_per_atom": -0.052, "structure_is_from": "our own calculations"}], "energy_above_that_mixture_meV_per_atom": 61}, "notes_on_the_results": {"notes": ["Weak moments appear on a coarse mesh of k-points, but not on the finest."]}, "run_times": {"relaxation_and_ground_state": ["The learned potential PET-MAD, first guess at the structure, which DFT may not use (8 atoms): 11 s on 4 vCPUs (Intel Xeon).", "r²SCAN single point, 14 runs: from 8 s (8 atoms, 300 k-points, light settings) to 57 s (8 atoms, 784 k-points, spin-polarised) on 4 vCPUs (AMD EPYC), summing to 6.2 min.", "r²SCAN single point, 2 runs (16 atoms, spin-polarised, light settings): 20 s (192 k-points) and 28 s (160 k-points) on 16 vCPUs (AMD EPYC).", "r²SCAN relaxation, 3 runs (8 atoms): from 11 s (784 k-points, 4 steps) to 16 s (300 k-points, spin-polarised, 6 steps) on 16 vCPUs (AMD EPYC), summing to 39 s.", "r²SCAN single point with band energies (8 atoms, 350 k-points, bands at 194 k-points): 17 s on 4 vCPUs (AMD EPYC).", "r²SCAN single point with density of states (8 atoms, 250 k-points, 2,000-point k-mesh for the density of states): 16 s on 4 vCPUs (AMD EPYC).", "r²SCAN+SOC single point with density of states (8 atoms, 250 k-points, 2,000-point k-mesh for the density of states): 28 s on 16 vCPUs (AMD EPYC).", "Together these used 59 vCPU-minutes."]}}